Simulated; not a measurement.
{"material": "amorphous SiO₂/largely crystalline HfO₂ with an oxide layer of 75% Lu and 25% Al", "family": "dipole layers between amorphous silica and largely crystalline hafnia", "design": {"dopant": "Al", "codopant": "Lu", "share": 75}, "added_cations_1e14_per_cm2": {"Al": 1.81, "Lu": 5.44}, "method": "Learned potentials made this structure. NEP89 quenched the two films, and PET-MAD relaxed them, and then, with every mass set to 25 u, melted the middle of the stack at 5000 K, held it at 3200 K for 4.5 ps, cooled it to 1400 K in 9 ps and then to 100 K, and relaxed it. r²SCAN at 500 eV (PAW, Γ point, dipole correction) then relaxed it for up to 12 steps, towards 0.12 eV/Å. Atoms tagged 0 stayed where the potentials put them, and those tagged 2 moved as one body. The undoped stacks' and crystalline oxides' values were calculated beforehand in the DFT code, with the same PAW files. A threshold shift is the vacuum step of a blank, which is the same stack with a layer of HfO₂, less this stack's.", "check_against_measurements": "This method missed its check: for six elements, differences between mean shifts were 0.32 V off, where 0.25 was allowed and predicting no change gives 0.44. That supports a large change's direction, and not its size. The other quantities are unchecked. Measured with Al alone, in other stacks: +40 mV for each 10¹⁴/cm² (Suarez-Segovia et al., IEEE Electron Device Letters), and +0.12 V for 0.56 nm of its oxide (Zheng et al., IEEE Transactions on Electron Devices, 2022). No measured shift was compared for Lu.", "limits": "There is no silicon channel, gate metal or fixed charge, and the layer was put at the interface by hand. The potentials have no explicit long-range electrostatics. PET-MAD's energies favour large dipoles more than r²SCAN's do, so it probably exaggerates differences between layers. The slab's free faces can set its gap. The melt's height is fixed by an assumed volume for each oxide, which the added thickness mostly repeats.", "note": "This is one small glass. Its step scatters from glass to glass by 0.6 to 1.2 V, depending on the layer, so only the mean of many is a prediction. A state's shares are as the DFT code divides it among the atoms, and another division would give other shares.", "zero_of_the_shifts": "The blank only adds HfO₂ to HfO₂, which should shift nothing, yet its vacuum step lies 0.26 ± 0.05 V from that of the stack with no layer, for an unknown cause. So the zero of these shifts is unsure by about that much, and those from the blank were mostly more negative than the measured ones. This layer's mean shift is negative from the blank and positive from the stack with no layer, so the calculation doesn't show which way it moves a threshold.", "threshold_shift_of_all_cells_V": {"mean": -0.116, "standard_error": 0.075, "cells": 128, "mean_from_the_stack_with_no_layer": 0.149}, "r2SCAN": {"vacuum_step_hafnia_less_silica_eV": -1.521, "slab_gap_eV": 4.26, "highest_filled_state_shares": {"O": 0.89, "Si": 0.02, "Hf": 0.02, "Lu": 0.08, "Al": 0.0}, "lowest_empty_state_shares": {"O": 0.41, "Si": 0.0, "Hf": 0.59, "Lu": 0.0, "Al": 0.0}, "threshold_shift_V": 0.098, "largest_force_left_eV_per_angstrom": 0.06, "dopants": {"Al": {"effective_coordination_number": 4.29, "oxygen_bond_angstrom": 1.806, "share_of_its_oxygens_on_Si": 0.0, "share_of_its_oxygens_on_Hf": 1.0}, "Lu": {"effective_coordination_number": 4.6, "oxygen_bond_angstrom": 2.158, "share_of_its_oxygens_on_Si": 0.73, "share_of_its_oxygens_on_Hf": 0.5}}, "Si_O_Si_bridges": 38, "oxygens_on_one_Si": 20, "O_O_bonds": 0}, "structure_from_the_learned_potentials": {"cell_angstrom": [10.5, 10.5, 29.0], "elements": "O O Si O O O O O O Si Si O Si Si Si O O O Si O O O Si O O O Si Si O O Si O O O Si O Si O O Si O O O O O Si O Si O Si Si O O Si Si Si O O O O O Si O O O O Si Si O O O O Hf Hf O Hf O O Hf O Hf O O Hf Hf O Hf O Hf O O O O O O Hf O O O O O Hf O Hf O O Hf Hf O O Hf O O O O O O O O O Hf O O O O Hf O O Hf Hf Hf O O Hf O Hf Hf O O O O O Hf O O Lu O O Al O Al Lu O O O O Lu Lu Lu O O O O Lu", "tags": "10000100011111010100010000011110100100011101110110011100100100010010101011121212111122212122221111112211112121212221212212112212111122222222112211111111111111111111", "positions_angstrom": [[5.208, 4.115, 10.302], [2.27, 1.735, 8.51], [4.449, 5.534, 6.312], [8.019, 7.15, 5.32], [8.524, 3.012, 6.544], [0.212, 5.188, 10.616], [5.318, 6.712, 5.571], [0.569, 9.319, 8.76], [6.514, 10.289, 7.81], [2.661, 0.785, 9.765], [1.092, 7.365, 15.543], [5.858, 8.688, 9.911], [0.33, 1.313, 11.799], [3.702, 3.428, 10.816], [6.81, 8.898, 8.627], [6.141, 5.961, 16.044], [5.598, 1.404, 5.947], [8.333, 9.034, 9.244], [6.651, 0.181, 6.212], [6.735, 7.722, 7.517], [9.37, 0.597, 7.963], [3.257, 9.21, 14.388], [8.494, 4.187, 7.657], [1.124, 5.967, 8.435], [9.398, 8.479, 7.011], [2.342, 7.92, 7.289], [1.857, 1.486, 6.922], [9.805, 3.886, 10.298], [4.629, 9.123, 12.267], [1.684, 6.614, 14.223], [5.429, 4.544, 16.407], [7.057, 4.287, 8.357], [2.341, 7.542, 16.675], [2.818, 5.676, 6.218], [5.484, 4.293, 8.702], [1.495, 0.49, 10.918], [4.62, 2.615, 6.445], [8.17, 0.663, 5.775], [8.886, 5.684, 7.241], [6.111, 8.836, 11.509], [1.327, 3.609, 14.742], [7.992, 0.437, 14.199], [1.88, 10.378, 6.69], [6.664, 7.475, 12.154], [0.158, 2.682, 10.973], [1.631, 5.638, 9.985], [4.791, 5.529, 7.908], [0.968, 2.059, 14.901], [5.864, 8.953, 14.612], [1.972, 9.331, 7.924], [1.638, 6.504, 6.969], [8.377, 4.143, 10.94], [9.338, 0.642, 11.819], [7.914, 0.729, 12.611], [9.27, 1.555, 6.64], [6.573, 7.714, 5.898], [2.291, 6.777, 10.908], [0.367, 1.914, 6.363], [4.869, 4.063, 5.712], [6.672, 3.088, 19.783], [4.868, 2.918, 8.046], [9.285, 6.987, 6.358], [3.149, 9.836, 8.915], [4.806, 0.845, 13.88], [9.59, 3.572, 8.685], [6.321, 9.27, 5.425], [4.678, 9.784, 13.851], [9.541, 9.507, 8.267], [3.803, 3.727, 12.372], [3.066, 2.214, 6.125], [2.624, 4.301, 9.978], [0.346, 6.641, 5.967], [6.683, 1.65, 18.089], [8.457, 4.041, 19.536], [10.087, 0.323, 19.965], [3.091, 0.65, 22.143], [8.553, 10.399, 17.781], [8.34, 9.741, 21.664], [4.894, 4.019, 19.614], [6.589, 7.336, 23.678], [10.253, 1.501, 18.016], [8.485, 2.484, 18.131], [9.967, 5.575, 20.062], [2.381, 9.902, 16.206], [10.09, 5.897, 22.154], [3.086, 4.523, 23.628], [8.344, 3.232, 23.251], [2.876, 8.257, 19.507], [4.842, 8.484, 23.248], [6.411, 0.337, 19.644], [1.342, 7.013, 21.862], [4.839, 1.768, 21.858], [4.841, 7.015, 21.86], [3.088, 9.774, 23.611], [4.767, 2.366, 18.242], [8.389, 9.379, 19.487], [2.217, 1.164, 15.471], [0.738, 8.927, 15.361], [7.978, 7.525, 15.099], [8.668, 5.151, 17.84], [10.089, 7.335, 23.677], [3.091, 5.896, 22.154], [3.068, 0.344, 20.034], [1.484, 4.007, 19.602], [3.275, 5.562, 20.018], [10.238, 3.036, 19.659], [6.59, 5.9, 22.151], [4.739, 9.432, 19.461], [10.094, 2.083, 23.671], [4.345, 6.413, 13.568], [8.341, 8.487, 23.249], [4.514, 4.976, 17.743], [8.346, 4.492, 21.671], [1.345, 1.767, 21.852], [1.336, 9.739, 21.664], [6.576, 8.464, 20.03], [6.593, 9.779, 23.62], [8.125, 7.674, 18.207], [4.846, 9.74, 21.665], [10.095, 4.525, 23.629], [1.299, 9.554, 19.611], [3.09, 2.08, 23.678], [1.397, 5.564, 18.267], [7.27, 5.116, 13.822], [4.836, 4.489, 21.672], [4.84, 3.232, 23.253], [6.544, 5.631, 19.869], [6.591, 4.526, 23.622], [3.236, 6.649, 18.298], [6.264, 6.947, 14.081], [10.025, 6.568, 18.319], [3.19, 2.996, 20.018], [8.339, 7.016, 21.86], [10.092, 0.648, 22.145], [6.59, 2.086, 23.674], [1.341, 8.483, 23.249], [6.59, 0.65, 22.146], [3.093, 7.333, 23.68], [10.09, 9.777, 23.619], [8.342, 1.767, 21.858], [3.798, 10.364, 17.75], [1.668, 2.34, 18.217], [1.343, 3.232, 23.25], [1.341, 4.488, 21.669], [10.25, 8.268, 19.456], [7.793, 9.585, 15.781], [6.978, 10.151, 11.834], [1.045, 10.277, 17.78], [6.587, 7.104, 18.917], [6.639, 3.463, 16.58], [3.238, 1.587, 18.688], [8.354, 5.553, 15.716], [0.72, 1.48, 13.353], [6.4, 0.661, 16.385], [10.346, 6.546, 16.229], [5.034, 7.694, 18.249], [2.98, 4.639, 14.072], [2.888, 7.643, 12.737], [6.192, 2.027, 14.801], [10.276, 1.821, 16.005], [3.706, 1.808, 10.523], [7.136, 2.189, 12.683], [4.563, 3.853, 15.231], [6.752, 4.135, 12.042]]}, "structure_after_r2SCAN": {"cell_angstrom": [10.5, 10.5, 29.0], "elements": "O O Si O O O O O O Si Si O Si Si Si O O O Si O O O Si O O O Si Si O O Si O O O Si O Si O O Si O O O O O Si O Si O Si Si O O Si Si Si O O O O O Si O O O O Si Si O O O O Hf Hf O Hf O O Hf O Hf O O Hf Hf O Hf O Hf O O O O O O Hf O O O O O Hf O Hf O O Hf Hf O O Hf O O O O O O O O O Hf O O O O Hf O O Hf Hf Hf O O Hf O Hf Hf O O O O O Hf O O Lu O O Al O Al Lu O O O O Lu Lu Lu O O O O Lu", "tags": "10000100011111010100010000011110100100011101110110011100100100010010101011121212111122212122221111112211112121212221212212112212111122222222112211111111111111111111", "positions_angstrom": [[5.18, 4.082, 10.289], [2.27, 1.735, 8.51], [4.449, 5.534, 6.312], [8.019, 7.15, 5.32], [8.524, 3.012, 6.544], [0.257, 5.094, 10.625], [5.318, 6.712, 5.571], [0.569, 9.319, 8.76], [6.514, 10.289, 7.81], [2.695, 0.751, 9.73], [1.114, 6.936, 15.408], [5.84, 8.543, 9.854], [0.34, 1.173, 11.718], [3.672, 3.343, 10.709], [6.81, 8.898, 8.627], [6.232, 5.552, 15.98], [5.598, 1.404, 5.947], [8.328, 9.041, 9.239], [6.651, 0.181, 6.212], [6.735, 7.722, 7.517], [9.37, 0.597, 7.963], [3.374, 8.84, 14.34], [8.494, 4.187, 7.657], [1.124, 5.967, 8.435], [9.398, 8.479, 7.011], [2.342, 7.92, 7.289], [1.857, 1.486, 6.922], [9.83, 3.81, 10.298], [4.668, 8.849, 12.203], [1.708, 6.192, 14.09], [5.516, 4.116, 16.265], [7.057, 4.287, 8.357], [2.345, 7.073, 16.546], [2.818, 5.676, 6.218], [5.484, 4.293, 8.702], [1.555, 0.435, 10.873], [4.62, 2.615, 6.445], [8.17, 0.663, 5.775], [8.886, 5.684, 7.241], [6.131, 8.545, 11.446], [1.399, 3.234, 14.822], [8.129, 0.146, 14.046], [1.88, 10.378, 6.69], [6.635, 7.137, 12.034], [0.154, 2.579, 10.956], [1.649, 5.539, 9.934], [4.791, 5.529, 7.908], [0.987, 1.689, 14.858], [5.98, 8.614, 14.471], [1.972, 9.331, 7.924], [1.638, 6.504, 6.969], [8.401, 4.042, 10.939], [9.39, 0.422, 11.629], [7.997, 0.435, 12.464], [9.27, 1.555, 6.64], [6.573, 7.714, 5.898], [2.38, 6.643, 10.824], [0.367, 1.914, 6.363], [4.869, 4.063, 5.712], [6.68, 2.521, 19.634], [4.868, 2.918, 8.046], [9.285, 6.987, 6.358], [3.149, 9.836, 8.915], [4.875, 0.527, 13.82], [9.59, 3.572, 8.685], [6.321, 9.27, 5.425], [4.764, 9.466, 13.784], [9.541, 9.507, 8.267], [3.654, 3.57, 12.267], [3.066, 2.214, 6.125], [2.614, 4.19, 9.831], [0.346, 6.641, 5.967], [6.678, 1.102, 17.968], [8.475, 3.47, 19.345], [10.125, -0.276, 19.807], [3.128, 0.029, 21.957], [8.636, 9.816, 17.622], [8.378, 9.121, 21.478], [4.909, 3.454, 19.428], [6.626, 6.716, 23.492], [10.27, 0.95, 17.906], [8.488, 1.895, 18.01], [10.033, 4.964, 19.887], [2.409, 9.471, 16.077], [10.127, 5.277, 21.968], [3.124, 3.902, 23.442], [8.381, 2.612, 23.065], [2.915, 7.683, 19.353], [4.879, 7.864, 23.062], [6.436, -0.25, 19.475], [1.379, 6.393, 21.676], [4.876, 1.147, 21.671], [4.878, 6.395, 21.674], [3.126, 9.153, 23.425], [4.774, 1.82, 18.072], [8.448, 8.765, 19.302], [2.217, 0.723, 15.338], [0.782, 8.492, 15.166], [8.051, 7.138, 14.946], [8.77, 4.564, 17.649], [10.126, 6.715, 23.491], [3.128, 5.276, 21.968], [3.101, -0.24, 19.859], [1.513, 3.427, 19.412], [3.301, 4.98, 19.833], [10.265, 2.451, 19.501], [6.627, 5.279, 21.965], [4.788, 8.841, 19.288], [10.132, 1.462, 23.485], [4.39, 6.087, 13.557], [8.378, 7.866, 23.063], [4.526, 4.454, 17.559], [8.383, 3.871, 21.485], [1.382, 1.146, 21.666], [1.373, 9.118, 21.478], [6.623, 7.87, 19.831], [6.63, 9.158, 23.434], [8.189, 7.064, 18.046], [4.883, 9.119, 21.479], [10.132, 3.905, 23.442], [1.344, 8.976, 19.437], [3.128, 1.459, 23.492], [1.446, 4.99, 18.069], [7.293, 4.76, 13.722], [4.873, 3.869, 21.486], [4.877, 2.612, 23.066], [6.589, 5.05, 19.654], [6.628, 3.905, 23.436], [3.25, 6.102, 18.131], [6.312, 6.597, 13.976], [10.091, 5.984, 18.168], [3.217, 2.417, 19.867], [8.376, 6.396, 21.674], [10.13, 0.027, 21.958], [6.628, 1.465, 23.488], [1.378, 7.862, 23.063], [6.628, 0.03, 21.96], [3.13, 6.713, 23.494], [10.127, 9.156, 23.433], [8.379, 1.146, 21.672], [3.845, 9.832, 17.584], [1.701, 1.776, 18.064], [1.38, 2.611, 23.064], [1.378, 3.867, 21.483], [10.309, 7.678, 19.287], [7.947, 9.209, 15.573], [7.068, 9.806, 11.774], [1.065, 9.739, 17.633], [6.621, 6.524, 18.697], [6.684, 3.012, 16.503], [3.266, 1.028, 18.545], [8.415, 5.162, 15.57], [0.669, 1.26, 13.287], [6.512, 0.213, 16.208], [10.382, 6.112, 16.085], [5.056, 7.133, 18.075], [3.007, 4.308, 14.07], [2.943, 7.337, 12.704], [6.344, 1.657, 14.69], [10.281, 1.371, 15.916], [3.797, 1.732, 10.433], [7.183, 1.87, 12.535], [4.714, 3.468, 15.023], [6.74, 3.83, 11.954]]}, "run_times": ["melt and quench of 2 cells with the learned potential PET-MAD, 64 runs (164 atoms): 2,341 to 5,345 s each on 4 vCPUs (AMD EPYC, Intel Xeon).", "r²SCAN relaxation, 128 runs (164 atoms): 129 to 1,800 s each on 16 vCPUs (AMD EPYC, Intel Xeon).", "HSE06 single point, 4 runs (164 atoms): 453 to 1,175 s each on 16 vCPUs (AMD EPYC, Intel Xeon)."]}